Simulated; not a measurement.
{"formula": "NaRaIrH6", "space_group": "F-43m", "property": "Bader charges", "method": {"name": "r²SCAN, with Bader's analysis of the density", "program": "our DFT code", "known_error": "In our tests on over 100 crystals, our DFT code's and VASP's mean charges of an element differed by 0.01 e in the median, and by about 0.3 e at most, in perchlorates, where our DFT code's match a calculation with all the electrons."}, "notes": ["A Bader charge is not an oxidation state: in a salt it's usually smaller, and in an alloy it also counts how the atoms share the space.", "Our own script averages the atoms' charges, and gives any maximum of the density on a bond between two like atoms of a non-metal or metalloid to those atoms.", "The values leave out spin–orbit coupling.", "The remaining notes are on the crystal's structure and ground state.", "Nearly all the compounds of Ra from which the hull is built are copies of like elements' compounds, so a missing competing phase is likelier than usual.", "The gap in r²SCAN is typically 20 to 30% too narrow, by our tests.", "With spin–orbit coupling a gap in r²SCAN is usually too narrow, so it needn't be nearer the real one than the gap without."], "structure": {"cell": {"a": 7.977}, "sites": [["Na", "4a", 0, 0, 0], ["Ra", "4b", 0.5, 0.5, 0.5], ["Ir", "4c", 0.25, 0.25, 0.25], ["H", "24g", 0.0401, 0.25, 0.25]], "relaxed_in": "r²SCAN", "starting_structure": "a calculated one, made by putting other elements into a structure from the Materials Project or the Crystallography Open Database, with its cell estimated from like compounds, by learned potentials and a fit to DFT's volumes"}, "values": {"mean_charges_e": {"Na": 0.88, "Ra": 1.52, "Ir": 0.02, "H": -0.4}, "mean_basin_volumes_Å3": {"Na": 11.0, "Ra": 30.2, "Ir": 20.8, "H": 10.7}}, "ground_state": {"method": "r²SCAN", "program": "our DFT code", "energy_above_hull_meV_per_atom": 0, "magnetic_order": "none"}, "run_times": {"this_property": ["Our DFT code, r²SCAN single point with Bader charges (9 atoms, 7×7×7 k-mesh): 10 s on 4 vCPUs (Intel Xeon)."]}}